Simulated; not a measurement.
{"formula": "Cs2U3Po2O14", "space_group": "P-1", "property": "electric field gradients and quadrupole couplings", "method": {"name": "r²SCAN", "program": "dft", "known_error": "In our tests on 74 crystals, 83 quadrupole couplings of various elements lay typically 10% from the measured ones, and within 25% four times in five, though small ones can be far off."}, "notes": ["The gradients are for atoms at rest. Vzz is the tensor's principal value of largest size. A coupling is the size of eQVzz/h, for the isotope's tabulated quadrupole moment Q (Stone, IAEA, INDC(NDS)-0833, 2021). A site's number counts its element's sites in the structure's order. The gradients are calculated with harder PAW data than usual, which can change the gradients at elements other than U by about a tenth.", "Spin–orbit coupling is left out, which can move the gradients at and beside U and Po. In our tests it moved some heavy elements' by next to nothing, and Bi's in Bi₂Se₃ by over half.", "The remaining notes are on the crystal's structure and ground state.", "Nearly all the compounds of Po from which the hull is built are copies of like elements' compounds, so a missing competing phase is likelier than usual.", "Where empty 5f levels set the gap, that in r²SCAN can be far narrower than a hybrid functional's, and we haven't tested it against measurement.", "With spin–orbit coupling a gap in r²SCAN is usually too narrow, so it needn't be nearer the real one than the gap without."], "caution": "Some of these results are doubtful; see the notes after them.", "structure": {"cell": {"a": 7.004, "b": 7.588, "c": 8.393, "alpha": 110.01, "beta": 102.16, "gamma": 96.46}, "sites": [["Cs", "2i", 0.3009, 0.6206, 0.171], ["U", "1a", 0, 0, 0], ["U", "2i", 0.3925, 0.8337, 0.7598], ["Po", "2i", 0.1642, 0.3332, 0.5014], ["O", "2i", 0.0391, 0.2141, 0.9479], ["O", "2i", 0.0338, 0.8182, 0.7312], ["O", "2i", 0.174, 0.5905, 0.4822], ["O", "2i", 0.3234, 0.9924, 0.0296], ["O", "2i", 0.3838, 0.2692, 0.386], ["O", "2i", 0.3708, 0.0258, 0.6776], ["O", "2i", 0.3829, 0.6182, 0.8182]], "relaxed_in": "r²SCAN", "starting_structure": "a guess, made by putting other elements into another crystal's structure, with its cell estimated from like compounds, by learned potentials and a fit to DFT's volumes"}, "values": {"sites": {"Cs": {"Vzz_1e21_V_per_m2": -4.99, "asymmetry": 0.3, "isotope": "133Cs", "quadrupole_coupling_size_MHz": 0.413, "highest_NQR_line_MHz": 0.088}, "U1": {"Vzz_1e21_V_per_m2": -89.6, "asymmetry": 0.56, "Vzz_axis": "at 89° to its shortest bond (to O)"}, "U2": {"Vzz_1e21_V_per_m2": 69.4, "asymmetry": 0.08, "Vzz_axis": "towards a neighbouring O"}, "Po": {"Vzz_1e21_V_per_m2": -74.7, "asymmetry": 0.28}, "O1": {"Vzz_1e21_V_per_m2": -1.41, "asymmetry": 0.93, "isotope": "17O", "quadrupole_coupling_size_MHz": 0.876, "highest_NQR_line_MHz": 0.234}, "O2": {"Vzz_1e21_V_per_m2": 9.22, "asymmetry": 0.37, "isotope": "17O", "quadrupole_coupling_size_MHz": 5.71, "highest_NQR_line_MHz": 1.67}, "O3": {"Vzz_1e21_V_per_m2": 10.3, "asymmetry": 0.36, "isotope": "17O", "quadrupole_coupling_size_MHz": 6.39, "highest_NQR_line_MHz": 1.87}, "O4": {"Vzz_1e21_V_per_m2": -3.44, "asymmetry": 0.18, "isotope": "17O", "quadrupole_coupling_size_MHz": 2.13, "highest_NQR_line_MHz": 0.635}, "O5": {"Vzz_1e21_V_per_m2": 9.79, "asymmetry": 0.22, "isotope": "17O", "quadrupole_coupling_size_MHz": 6.06, "highest_NQR_line_MHz": 1.8}, "O6": {"Vzz_1e21_V_per_m2": 1.88, "asymmetry": 0.3, "isotope": "17O", "quadrupole_coupling_size_MHz": 1.16, "highest_NQR_line_MHz": 0.342}, "O7": {"Vzz_1e21_V_per_m2": 1.77, "asymmetry": 0.74, "isotope": "17O", "quadrupole_coupling_size_MHz": 1.1, "highest_NQR_line_MHz": 0.303}}}, "ground_state": {"method": "r²SCAN", "program": "dft", "energy_above_hull_meV_per_atom": 20, "magnetic_order": "none"}, "notes_on_the_results": {"notes": ["Where the asymmetry is near 1, Vzz's sign and axis say little."]}, "run_times": {"this_property": ["r²SCAN single point with electric field gradients (21 atoms, 120 k-points, 800 eV cutoff): 2.3 min on 16 vCPUs (Intel Xeon)."]}}